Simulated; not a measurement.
{"formula": "TlOsTaO6", "space_group": "Cm", "property": "magnetic ground state among collinear orders", "method": {"name": "r²SCAN", "program": "dft", "known_error": "On insulators without a U in our tests, it told rightly whether a magnet has a net moment or is an antiferromagnet in 124 of 135, missed measured ordered moments by 0.4 μB on average, and gave an order to 9 of 22 that really have none. Its competing phases and elements may have used any of our builds. Put on one zero, their energies agreed within 0.13 meV per atom in nine of ten, but about one magnetic run in fifty ended in another state."}, "notes": ["The moments are spins alone, and a site's is that within a sphere whose radius is about 0.4 of its atom's shortest bond. That holds only a third to three quarters of a 4d or 5d ion's spin.", "A label such as Os3 counts that element's sites, in the structure's order.", "The values with spin–orbit coupling rest on a further run, with no atom moved and the spins started along c. All the others leave it out.", "The magnetic orders were compared without spin–orbit coupling, which is strong on Os, and can change which is lowest."], "caution": "Some of these results are doubtful; see the notes after them.", "structure": {"cell": {"a": 12.718, "b": 7.338, "c": 12.578, "beta": 110.6}, "sites": [["Tl", "2a", 0, 0, 0], ["Tl", "2a", 0.1364, 0, 0.3979], ["Tl", "2a", 0.499, 0, 0.5064], ["Tl", "2a", 0.6356, 0, 0.9028], ["Os", "2a", 0.1213, 0, 0.7181], ["Os", "2a", 0.38, 0, 0.9613], ["Os", "2a", 0.6255, 0, 0.2149], ["Os", "2a", 0.8804, 0, 0.4615], ["Ta", "4b", 0.3657, 0.2475, 0.7056], ["Ta", "4b", 0.3724, 0.2558, 0.2106], ["O", "2a", 0.0341, 0, 0.5606], ["O", "2a", 0.2283, 0, 0.8645], ["O", "2a", 0.3575, 0, 0.2424], ["O", "2a", 0.4145, 0, 0.685], ["O", "2a", 0.538, 0, 0.0548], ["O", "2a", 0.7334, 0, 0.3638], ["O", "2a", 0.857, 0, 0.7511], ["O", "2a", 0.9166, 0, 0.1765], ["O", "4b", 0.0416, 0.1833, 0.7501], ["O", "4b", 0.0442, 0.3165, 0.2453], ["O", "4b", 0.2161, 0.1801, 0.6773], ["O", "4b", 0.2211, 0.3208, 0.1756], ["O", "4b", 0.3492, 0.3118, 0.5529], ["O", "4b", 0.3526, 0.1826, 0.0513], ["O", "4b", 0.4197, 0.1804, 0.8731], ["O", "4b", 0.424, 0.3144, 0.3724]], "relaxed_in": "r²SCAN", "starting_structure": "a calculated one from the Alexandria database"}, "values": {"magnetic_order": "ferrimagnetic", "kind_of_order_is_decided_in_this_method": true, "net_moment_μB_per_formula_unit": 0.0, "site_moments_μB": {"Os3": 0.61, "Os1": -0.38, "Os2": 0.64, "Os4": -0.89, "O6": -0.04, "O2": -0.03, "O5": 0.14, "O10": 0.11, "O9": -0.07, "O15": 0.04, "O16": -0.08, "O13": -0.1, "O14": 0.08}, "with_spin_orbit": {"sizes_of_spin_moments_μB": {"Os": {"from": 0.37, "to": 0.82}}}, "without_it_on_the_same_k_points": {"sizes_of_spin_moments_μB": {"Os": {"from": 0.38, "to": 0.89}}}, "list_of_orders": [{"order": "parallel spins (0.8 μB on Os)", "energy_meV_per_magnetic_atom": 0}, {"order": "spins opposed in all of the Os–Os pairs at 3.59 Å and none at 6.32 Å", "energy_meV_per_magnetic_atom": 1.6}, {"order": "spins opposed in all of the Os–Os pairs at 3.59 Å and all at 6.32 Å", "energy_meV_per_magnetic_atom": 1.8}, {"order": "spins opposed in none of the Os–Os pairs at 3.59 Å and half at 6.32 Å (0.8 μB on Os)", "energy_meV_per_magnetic_atom": 2.8}, {"order": "the ground state's order (spins opposed in half of the Os–Os pairs at 3.59 Å and half at 6.32 Å)", "energy_meV_per_magnetic_atom": 35}]}, "ground_state": {"method": "r²SCAN", "program": "dft", "energy_above_hull_meV_per_atom": 37}, "notes_on_the_results": {"notes": ["By their coarse meshes of k-points, the list's energies can be several meV off.", "The crystal's relaxation began in space group Imma with 18 atoms in the primitive cell, and didn't keep that symmetry.", "Spins are parallel out to 3.59 Å, and opposed in all of the Os3–Os4 pairs at 3.61 Å. That leaves out the Os atoms with smaller moments. The pairs that O bridges at over 140° are Os–O–Os at 3.58 Å (140°), all parallel; and Os–O–Os at 3.62 Å (150 to 151°), all opposed.", "This is the lowest state found from 13 collinear starts. The list's distances and energies, per magnetic atom, are from rougher runs with fewer k-points, on the structure relaxed from parallel spins. With the two compared states relaxed and with the full k-points, this state lies 168 meV per magnetic atom below parallel spins. The list leaves out further states, from +9.5 up. The atoms that count as magnetic here are 3/4 of the Os.", "This order ends lower than in the list, after a relaxation that strains the crystal by up to 1.3% and shifts atoms by up to 0.87 Å.", "This order's structure is far from that of the state with which it's compared, and no relaxation from it ended with parallel spins, so their difference needn't be a coupling of the spins.", "The ground state's band edges weren't searched for again with spin–orbit coupling, so its gap with that may be too wide.", "Without a U, the gap in r²SCAN of a compound with moments on an open d shell can be several times too narrow."]}}